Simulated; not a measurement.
{"formula": "Y3Mg2RhPt2Zn", "space_group": "Amm2", "property": "plasma frequency and Fermi velocity", "method": {"name": "r²SCAN", "program": "The DFT code and BoltzTraP2 26.3.1", "known_error": "In our tests on 28 metals, its plasma frequencies missed the measured ones by 13% in the median and were mostly too high, most of all in the magnets Fe and FeSn, at 1.7 and 2.6 times the measured."}, "notes": ["BoltzTraP2 interpolated the bands from 501 irreducible k-points. The sums over the Fermi surface are at 300 K, without spin–orbit coupling. The plasma frequency is Drude's, unscreened. All electrons are taken to have one mean free path λ, which isn't calculated. Correlations that make electrons heavier are left out."], "values": {"plasma_frequency_eV": 3.09, "rms_fermi_velocity_1e5_m_per_s": 3.79, "resistivity_times_mean_free_path_1e-16_ohm_m2": 20.9, "lowest_plasma_frequency_eV": 2.65, "highest_plasma_frequency_eV": 3.83, "resistivity_times_mean_free_path_along_best_axis_1e-16_ohm_m2": 13.0, "resistivity_times_mean_free_path_along_worst_axis_1e-16_ohm_m2": 30.9}, "structure": {"cell": {"a": 3.948, "b": 12.684, "c": 7.355}, "sites": [["Y", "2a", 0, 0, 0], ["Y", "4d", 0, 0.1964, 0.3633], ["Mg", "4e", 0.5, 0.1188, 0.6952], ["Rh", "2a", 0, 0, 0.5538], ["Pt", "4e", 0.5, 0.17, 0.067], ["Zn", "2b", 0.5, 0, 0.3258]], "relaxed_in": "r²SCAN", "starting_structure": "a calculated one from the Open Quantum Materials Database"}, "ground_state": {"method": "r²SCAN", "program": "dft", "energy_above_hull_meV_per_atom": 17, "magnetic_order": "none"}, "notes_on_the_results": {"notes": ["The plasma frequency is 3.83 eV along a, 2.65 along c and 2.65 along b, with a root mean square of 3.09. On their own k-mesh, these sums have 0.52 states per eV and atom at the Fermi level.", "The resistivity times λ is 13.0 × 10⁻¹⁶ Ω m² along a, 29.3 along b and 30.9 along c, with a harmonic mean of 20.9."]}, "run_times": {"this_property": ["r²SCAN single point with band energies (9 atoms, 240 k-points, bands at 81 k-points): 28 s on 4 vCPUs (AMD EPYC).", "r²SCAN single point with band energies, 4 runs (9 atoms, 240 k-points): from 18 s (bands at 198 k-points) to 30 s (bands at 320 k-points) on 16 vCPUs (AMD EPYC), summing to 94 s.", "BoltzTraP2, band interpolation and Boltzmann transport, 3 runs (9 atoms, 6 bands): from 5 s (81 irreducible k-points) to 5 s (501 irreducible k-points) on 4 vCPUs (AMD EPYC), summing to 15 s.", "Together these used 28 vCPU-minutes."]}}